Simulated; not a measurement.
{"property": "formation energy and charge levels of a defect in a 2D semiconductor or insulator", "host": "monolayer HfS₂ (1T)", "formula": "HfS2", "defect": "Na on a site of S", "symbol": "Na_S", "series": ["Atoms on a site of S, in monolayer HfS₂, with what is put in changing", "Monolayers with Na on the site of an anion, with the host changing"], "method": "Plane-wave PAW DFT in our DFT code, on a free-standing monolayer that repeats only in its plane, with no symmetry and no vibrations. r²SCAN+rVV10 made 76 rough relaxations in a cell of 36 sites at one k-point, from different sites, remade bonds, random moves and net spins, and from the lowest neutral shapes among 120 relaxations in a learned potential. The search had no starts from the learned potential PET-MAD. In 3,051 other cases its starts gave a neutral form over 0.1 eV (4% of a typical gap) below the other first starts' in 1.0%, and such a form of another defect in 2.4%. That test covered only neutral states. r²SCAN+rVV10 relaxed the lowest few at each charge in the main cell of 108 sites at Γ, and HSE06, which has no dispersion here, relaxed the lowest few of those, and each charge's shape at the next. r²SCAN+rVV10 also tried HSE06's lowest. rev-vdW-DF2 relaxed only r²SCAN+rVV10's lowest, or failing that HSE06's. Each of these three functionals has its own lattice, which is held. Forces were brought under 0.025 eV/Å. The charges from −2 to +2 were tried. The screened hybrid is a single point on HSE06's structure. It is r²SCAN with a share of exact exchange that follows the sheet's calculated screening, from 10% at short range to 100% at long range. Spin–orbit coupling is only in the values that name it, which are single points with any moment along the normal. Each listed charge's lowest state in the main cell was tested by our DFT code's search for lower electronic states. A charged cell is corrected to a lone defect by our own form of the dielectric-slab correction (after Komsa and others, Phys. Rev. X 4, 031044), with r²SCAN+rVV10's static polarisabilities and the far atoms' potentials.", "lab_check_and_known_error": "This kind missed its lab check for levels, sites and ionisation energies, and passed it for the type of doping. The levels were measured by tunnelling in Mo and W dichalcogenides on substrates, while these sheets are free, and are themselves uncertain by 0.1 to 0.35 eV. With spin–orbit shifts added, HSE06's one-electron levels missed 21 measured depths by 0.30 eV on average (14% of the gap, against a mark of 10%), mostly by being shallower, and ordered 87% of clearly different pairs rightly. Its charge transition levels missed 12 by 0.29 eV (15%), the screened hybrid's by 0.27 (14%), and both ordered only 55% rightly. HSE06 had the measured type of doping in 24 of 26 cases, and the site, shape or spin in 10 of 14, some of them measured on thicker crystals, and two hosts' ionisation energies missed by 3% on average. Before doubtful measurements were set aside those were 25 of 29, 10 of 15 and, for three hosts, 6%. No formation energy was checked against a measurement. In r²SCAN+rVV10, and mostly in Mo and W dichalcogenides, a cell about twice as large moved formation energies and levels by 0.02 eV on average (under 1% of the mean energy or gap), though a shallow carrier's can move by 0.2. In that functional VASP repeated 49 formation energies to 0.02 eV on average (0.7% of their mean size), and 99 levels to under 0.01 eV (0.3% of the gap). In 59 cases from across this kind, a search with three times the starts found an HSE06 state that was over 0.1 eV lower (4% of a typical gap) at 10 of 195 charges, by up to 0.85 eV, though at none in a Mo or W dichalcogenide.", "definitions": "A defect counts as named while its guests stay near their sites and no other atom leaves its own by most of a bond. Other defects of the same atoms, such as swaps, weren't searched in full. Charge transition levels are thermodynamic, between the lowest shapes and spins found at each charge, and include the weakly screened energy of charging a sheet in vacuum. Of the band gaps, only the screened hybrid's and G₀W₀'s have that energy too, so a level just beyond another method's edge (a negative depth) can be inside a free sheet's gap. The screened hybrid's depths can be a few tenths of an eV too large, as its gap is mostly wider than G₀W₀'s and lacks spin–orbit coupling. A substrate or a dielectric would narrow the gap, and make donors and acceptors shallower. A carrier spreads over the cell if its mean weight on the outer half of the atoms is over 60% of that on all. A charge that is only such a carrier isn't counted, and a method that doesn't hold a charge has no value for its levels. A defect that is positive at mid-gap acts as a donor, and one that is negative as an acceptor, while a neutral one may still be a deep trap. There two charges are given where a level lies within 0.1 eV, and a neutral defect's spread carrier counts as given up. The screening length is 2π times the in-plane polarisability. One-electron levels are Kohn–Sham eigenvalues above that method's valence band, aligned by the far atoms with no charge correction. They're among the ten bands on either side of the last filled one, less those that spread over the cell. Without spin or spin–orbit coupling each holds two electrons. HSE06's solid reservoirs have r²SCAN+rVV10's cells, which are scaled to its own minimum unless they hold layers, chains or molecules. In a limit that is rich in one of the host's elements, the monolayer sets the other's, and no further compound is considered. A method in which the monolayer is unstable against its elements has no such limits. Heights count from the bent sheet, and nearest atoms are in Å from the defect's middle, with z along the normal. Moments are Hirshfeld's. A small v is a vacancy.", "notes": ["At the charge +2 the atoms ended in HSE06 as another defect than when neutral, or didn't settle, so the levels and the stable charges leave it out.", "At the charge +1 the atoms ended as another defect than HSE06's, or didn't settle, in rev-vdW-DF2, so those values are left out.", "At the charge -1, r²SCAN+rVV10 didn't hold a further electron at the defect.", "At the charge -2, r²SCAN+rVV10 didn't hold a further electron at the defect."], "host_values": {"lattice_constants_Å": {"HSE06": [3.649], "r²SCAN+rVV10": [3.633], "rev-vdW-DF2": [3.629]}, "bonds_in_HSE06_Å": {"Hf–S": [2.55]}, "band_gap_eV": {"HSE06": 2.18, "screened hybrid": 3.05, "r²SCAN+rVV10": 1.63, "rev-vdW-DF2": 1.22, "r²SCAN+rVV10 with spin–orbit coupling": 1.56, "G₀W₀ from r²SCAN, on HSE06's structure": 3.04}, "valence_band_from_the_vacuum_eV": {"HSE06": -7.06, "screened hybrid": -7.5, "r²SCAN+rVV10": -6.71, "rev-vdW-DF2": -6.52, "r²SCAN+rVV10 with spin–orbit coupling": -6.64}, "static_screening_length_in_r²SCAN+rVV10_Å": 101.8, "carriers_trapped_by_the_perfect_sheet": {"about": "In the same cells and methods, the sheet with no defect was searched for a pair of holes or of electrons that traps itself, from joined atoms and broken bonds, and in HSE06 for a single carrier, from a few distortions. A positive depth means that they are lower trapped than in the band, and a negative one that the state is metastable. No barrier to trapping was calculated, and none of this was checked against a measurement.", "states": [{"carriers": "two holes", "structure_in_HSE06": "Of the host's atoms, these have drawn together: S–S from 3.65 to 2.09 Å. Of the host's atoms, these have drawn apart: Hf–S from 2.55 to 3.66 Å (×2). The sheet bends by 0.2 Å across the cell.", "transition": "(+2/0)", "above_the_valence_band_eV": {"HSE06": -0.27, "screened hybrid": 0.06, "r²SCAN+rVV10": -0.7}}]}, "formation_energy_eV_per_formula_unit": {"HSE06": -5.32, "r²SCAN+rVV10": -5.21, "rev-vdW-DF2": -4.72}}, "formation_energy_when_neutral_eV": {"caution": "Some of these results are doubtful; see the notes after them.", "from bcc Na and α-S": {"HSE06": 3.1, "r²SCAN+rVV10": 2.9, "rev-vdW-DF2": 2.45}, "on the two limits": "They are lower bounds, since a guest's own compounds with the host's elements may form first, which can raise them by several eV.", "Hf-rich, with Na from bcc Na": {"HSE06": 0.44, "r²SCAN+rVV10": 0.3, "rev-vdW-DF2": 0.09}, "S-rich, with Na from bcc Na": {"HSE06": 3.1, "r²SCAN+rVV10": 2.9, "rev-vdW-DF2": 2.45}, "notes_on_the_results": {"caution": ["A carrier spreads over the cell, so this value depends on the cell's size. In r²SCAN+rVV10 it moves by +0.19 eV from Γ to the zone's boundary."]}}, "charge_with_the_Fermi_level_at_mid_gap": {"HSE06": "+1", "screened hybrid": "+1", "r²SCAN+rVV10": "+1"}, "charges_stable_within_the_gap": {"HSE06": [1, 0], "screened hybrid": [1, 0]}, "charge_transition_levels": [{"transition": "(+1/0)", "caution": "Some of these results are doubtful; see the notes after them.", "from_the_vacuum_eV": {"HSE06": -5.12, "screened hybrid": -5.09, "r²SCAN+rVV10": -5.28, "r²SCAN+rVV10 with spin–orbit coupling": -5.28}, "above_the_valence_band_eV": {"HSE06": 1.94, "screened hybrid": 2.41, "r²SCAN+rVV10": 1.42, "r²SCAN+rVV10 with spin–orbit coupling": 1.36}, "below_the_conduction_band_eV": {"HSE06": 0.24, "screened hybrid": 0.65, "r²SCAN+rVV10": 0.2, "r²SCAN+rVV10 with spin–orbit coupling": 0.2}, "notes_on_the_results": {"caution": ["A carrier spreads over the cell, so this is a shallow, band-like level whose depth is mostly set by the cell's size, above all in the screened hybrid. In r²SCAN+rVV10 it moves by +0.05 eV from Γ to the zone's boundary."]}}], "agreement_of_the_methods": "HSE06, r²SCAN+rVV10 and rev-vdW-DF2 agree on the sign of the formation energy from the elements, and span 0.65 eV, or 21% of the largest. HSE06, screened hybrid and r²SCAN+rVV10 agree on its charge at mid-gap. From the vacuum, the 3 functionals' (+1/0) levels span 0.19 eV, or 9% of HSE06's gap.", "states": [{"charge": 1, "method": "HSE06", "net_spin_μB": 0, "structure": "One Na lies 1.30 Å outwards and 0.88 Å sideways from a site of S, with 2 S at 3.05 Å and 2 Hf at 3.51 Å. From it, that site's other neighbours are 1 Hf at 4.12 Å. The sheet bends by 0.3 Å across the cell.", "Bader_charges_e": ["Na +0.86"], "one_electron_levels_in_the_gap_eV": {"HSE06": ["1.42: filled, 54% on Hf, 30% on S, 15% on Na"], "r²SCAN+rVV10 with spin–orbit coupling": ["1.20 (×2): filled"]}, "charge_correction_eV": 0.61, "nearest_atoms": ["Na 0.00 0.44 2.47", "Hf 0.00 -2.59 -0.33", "Hf -1.86 0.62 -0.51", "Hf 1.86 0.62 -0.51", "S -1.75 2.58 1.17", "S 1.75 2.58 1.17", "S -3.48 -0.40 1.19", "S 3.49 -0.40 1.19", "S 1.76 -3.47 1.26", "S -1.76 -3.47 1.26", "S -1.85 -1.55 -1.72", "S 1.85 -1.55 -1.72", "S 0.00 1.73 -1.80"]}, {"charge": 0, "method": "HSE06", "net_spin_μB": 1, "structure": "One Na lies 1.24 Å outwards and 0.87 Å sideways from a site of S, with 2 S at 3.03 Å and 3 Hf at 3.46 (×2) and 4.06 Å. The sheet bends by 0.3 Å across the cell.", "Bader_charges_e": ["Na +0.85"], "electrons_spread_over_the_cell": 1, "one_electron_levels_in_the_gap_eV": {"HSE06": ["1.34: up, filled, 54% on Hf, 30% on S, 16% on Na", "1.37: down, filled, 54% on Hf, 30% on S, 17% on Na"], "r²SCAN+rVV10 with spin–orbit coupling": ["1.13: filled", "1.17: filled"]}, "nearest_atoms": ["Na 0.00 0.43 2.42", "Hf 0.00 -2.57 -0.31", "Hf -1.86 0.62 -0.49", "Hf 1.86 0.62 -0.49", "S 1.75 2.58 1.19", "S -1.75 2.58 1.19", "S 3.49 -0.40 1.20", "S -3.49 -0.40 1.20", "S 1.76 -3.48 1.27", "S -1.76 -3.48 1.27", "S 1.86 -1.55 -1.71", "S -1.86 -1.55 -1.71", "S 0.00 1.74 -1.78"], "next_states_found": [{"higher_by_eV": {"HSE06": 0.2}, "net_spin_μB": 3, "structure": "One Na lies 1.45 Å beyond the sheet's outer plane of atoms, bridging two atoms, with 2 S at 2.79 Å and 3 Hf at 3.72 (×2) and 4.03 Å. A site of S is empty, and around it Hf–Hf is 3.95 Å, against 3.65 Å in the perfect sheet. The sheet bends by 0.3 Å across the cell."}]}], "lowest_neutral_shapes_of_the_search": [{"method": "r²SCAN+rVV10, roughly, in the small cell", "above_the_lowest_eV": 0.0, "net_spin_μB": 1, "structure": "One Na lies 1.21 Å outwards and 1.00 Å sideways from a site of S, with 2 S at 2.90 and 2.97 Å and 2 Hf at 3.44 and 3.46 Å. From it, that site's other neighbours are 1 Hf at 4.15 Å."}, {"method": "r²SCAN+rVV10, roughly, in the small cell", "above_the_lowest_eV": 0.01, "net_spin_μB": 1, "structure": "One Na lies 1.21 Å outwards and 0.82 Å sideways from a site of S, with 2 S at 3.02 and 3.05 Å and 3 Hf at 3.28 and 3.81 (×2) Å."}, {"method": "r²SCAN+rVV10, roughly, in the small cell", "above_the_lowest_eV": 0.13, "net_spin_μB": 3, "structure": "One Na lies 1.37 Å beyond the sheet's outer plane of atoms, bridging two atoms, with 2 S at 2.77 and 2.80 Å and 3 Hf at 3.64 (×2) and 3.96 Å. A site of S is empty, and around it Hf–Hf is 3.99 (×2) and 4.00 Å, against 3.63 Å in the perfect sheet."}], "run_times": ["r²SCAN+rVV10 single point in our DFT code (36 atoms): 14 s on 4 vCPUs (AMD EPYC).", "r²SCAN+rVV10 rough relaxations of the search, up to eight in turn, in our DFT code, 17 runs (36 atoms): 32 to 5,871 s each on 4 vCPUs (AMD EPYC 9755).", "relaxations with a learned potential, and not DFT (36 atoms): 6 s on one shared H100.", "r²SCAN+rVV10 single point in our DFT code, 5 runs (108 atoms): 43 to 249 s each on 16 vCPUs (AMD EPYC, AMD EPYC 9755).", "r²SCAN+rVV10 relaxation in our DFT code, 12 runs (108 atoms): 165 to 1,816 s each on 16 vCPUs (AMD EPYC 9755).", "HSE06 single point in our DFT code (108 atoms): 17 s on one H200.", "HSE06 relaxation in our DFT code, 10 runs (108 atoms): 13 to 63 s each on one H100.", "HSE06 search for a lower electronic state in our DFT code, 3 runs (108 atoms): 36 to 57 s each on one H100.", "r²SCAN+rVV10 search for a lower electronic state in our DFT code, 4 runs (108 atoms): 504 to 826 s each on 16 vCPUs (AMD EPYC 9755, Intel Xeon 6975P-C, Intel Xeon Platinum 8259CL).", "screened hybrid single point in our DFT code (108 atoms): 38 s on one H200.", "screened hybrid single point with a search for a lower electronic state in our DFT code, 3 runs (108 atoms): 57 to 138 s each on one H100.", "rev-vdW-DF2 single point in our DFT code (108 atoms): 30 s on 16 vCPUs (AMD EPYC).", "rev-vdW-DF2 relaxation with a search for a lower electronic state in our DFT code, 3 runs (108 atoms): 220 to 533 s each on 16 vCPUs (AMD EPYC 9755, Intel Xeon 6975P-C).", "r²SCAN+rVV10 spin–orbit single point in our DFT code (108 atoms): 22 s on one H100.", "r²SCAN+rVV10 spin–orbit single point with a search for a lower electronic state in our DFT code, 3 runs (108 atoms): 19 to 50 s each on one H100."]}